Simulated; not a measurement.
{"what": "The least recoil energy that knocks F off a surface, as in sputtering and in the ion step of plasma atomic layer etching", "surface": "Si₀.₅Ge₀.₅(100)-(2×1), with one H on each dimer atom, then modified (H replaced by F: 4 in the cell, or 3.3 per nm²)", "kick": "It's given to the F atom, along the outward normal.", "series": "Other records change the material, its ending, the modifier, its coverage, the kicked atoms or the angle.", "method": "Born–Oppenheimer molecular dynamics in plane-wave PAW DFT, with r²SCAN in VASP, a cutoff of 400 eV and no dipole correction. It has a shifted 2×2 mesh, Gaussian smearing of 0.08 eV, whose free energy it follows, and the PAW files F, Ge, H and Si.", "search": "The kicked atoms are given one common velocity, and the rest start still, at 0 K. Velocity Verlet moves them on VASP's forces, with no thermostat and a time step that keeps each move under about 0.1 Å. As bonds stretch, the electrons are solved again from spin-polarised starts, and a lower state is taken. A trial near the threshold then goes back to about where that state became the lower. The energy that it still gains is added to the outward motion of the kicked atoms and their ligands. A trial ends once the leading atom has turned back, or has come clear, with whatever it carries, by 2.5 Å more than the covalent radii's sum and at least 4 Å, or by 0.8 Å less once it's over the whole slab and pulled by under 0.2 eV/Å. One that does neither in 1.6 ps or 700 steps, or that nears the slab's next image, counts as not leaving. One that is clear counts as leaving if it has energy to spare. That is its kinetic energy along the normal, less the binding that remains and the numerical drift of the total energy, of which a hot molecule, or one with atoms that weren't kicked, is charged only its rise's share. The binding comes from the slab and the fragment calculated apart, each neutral and as it stands. Kicks are tried until one that takes it off and one that doesn't lie within 6%. That assumes that a stronger kick never does less, which can fail where the atom runs into others or can take them with it. Where that seemed likely, a weaker kick was tried too.", "limits": "This is one site and one direction, and counts only the first flight. What leaves is taken to be neutral, and the electrons stay in their lowest state that was found. Their total spin is free to change, which a real flight may be too quick for, and would then cost more. There are no vibrations, which would spread the threshold, and no spin–orbit coupling, which would lower it for a heavy open-shell atom. It isn't the ion energy at which sputtering begins, since an ion passes on only part of its energy, and that has to be turned outwards.", "check_against_measurements": "Three thresholds in r²SCAN were checked against electron-beam damage. A threshold's largest part is the energy to free an atom, which was checked by 24 elements' cohesive energies, without zero-point or spin–orbit terms. In r²SCAN those are a mean of 0.36 eV (6%) off, and the differences between elements 0.51 eV (25%), of which 94% have the right sign. The three thresholds meet the marks that were set beforehand, and those differences miss theirs, of 20%. Neither check has a surface of this sort, so it's unchecked.", "slab": "F₄Ge₂₈H₂₀Si₂₈, over 122 Å². The slab was cut from the bulk crystal, with 7 atomic layers and an H-capped back. The lowest 2 layers and their H are held. Of the surface before its modification: The alloy is one random arrangement, with each layer half Ge and every dimer Si–Ge, whereas Ge gathers at a real face. The modified layer is the lowest, in r²SCAN+rVV10 in our DFT code, of those that learned potentials proposed after 4,954 trial structures. A plasma leaves a layer that is less ordered, and often thicker. Its lattice is r²SCAN+rVV10's, from our DFT code. Its free atoms were relaxed in r²SCAN in VASP, to a largest force of 0.04 eV/Å.", "threshold_in_r²SCAN": {"eV": 6.68, "between_eV": [6.458, 6.813], "found": "where the spare energy vanishes, by interpolation", "the_F_leaves_just_above_it_as": "F", "ratio_to_the_frozen_removal_energy": 1.14}, "the_kicked_atoms": {"about": "In r²SCAN, before the kick. Bonds are judged by distance, up to 1.25 times the covalent radii's sum, but none is counted between a compound's cations, and only one for an H on a non-metal. Bader's charges scatter by about 0.1 e between like atoms, and divide a bond between the host's own atoms unreliably.", "kicked_mass_Da": 19.0, "depth_of_the_F_under_the_highest_atom_Å": 0.0, "bonds_to_the_rest_Å": {"F–Si": [1.62]}, "Bader_charges_e": {"the_kicked_F": -0.86, "mean_of_the_atoms_that_hold_it": {"Si": 1.11}}, "the_slab's_gap_on_these_k_points_eV": 1.51}, "frozen_removal_energy": {"about": "The energy to take the kicked atoms far away with every atom frozen, theirs and the slab's, as single points on the r²SCAN structure. The slab and the free atoms are each neutral, and each the lowest that a few starting spins led to. The other methods start from r²SCAN's electronic states, and only rVV10 has long-range dispersion. Nothing relaxes, so it's more than a desorption energy.", "eV": {"r²SCAN": 5.84, "r²SCAN+rVV10": 5.87, "PBEsol": 6.2, "RPBE": 5.6, "HSE06": 5.73}, "the_methods": "agree that it costs energy", "spread_eV": 0.6, "spread_%_of_r²SCAN's": 10.3, "moments_in_r²SCAN_μB": {"free F": 1, "the slab that is left": 1.0}}, "trials_in_r²SCAN": [{"kick_eV": 6.458, "outcome": "F comes clear, but would fall back", "after_fs": 83, "steps_calculated": 61, "highest_rise_Å": 3.06, "kinetic_energy_along_the_normal_eV": 0.35, "binding_that_remains_eV": 0.59, "spare_eV": -0.29, "gained_by_changes_of_spin_state_eV": 0.02, "drift_of_the_total_energy_%_of_the_kick": 0.8}, {"kick_eV": 6.813, "outcome": "F leaves", "after_fs": 69, "steps_calculated": 50, "highest_rise_Å": 3.08, "kinetic_energy_along_the_normal_eV": 0.78, "binding_that_remains_eV": 0.59, "spare_eV": 0.17, "gained_by_changes_of_spin_state_eV": 0.03, "drift_of_the_total_energy_%_of_the_kick": 0.3}, {"kick_eV": 8.475, "outcome": "F leaves", "after_fs": 48, "steps_calculated": 36, "highest_rise_Å": 3.1, "kinetic_energy_along_the_normal_eV": 2.72, "binding_that_remains_eV": 0.58, "spare_eV": 2.11, "gained_by_changes_of_spin_state_eV": 0.05, "drift_of_the_total_energy_%_of_the_kick": 0.5}], "the_slowest_flight_that_left": {"about": "In r²SCAN, after the kick of 6.813 eV. The rise, the kinetic energy and the pull are along the normal, for the centre of mass of the kicked atoms with any ligands that hung on them, less any that have broken away. Their moment is that within the PAW spheres, which hold only part of it.", "columns": ["fs", "rise_Å", "kinetic_energy_eV", "the_cell's_potential_energy_eV", "pull_back_eV_per_Å", "moment_μB"], "rows": [[6.77, 0.53, 5.2, 1.59, 3.88, 0.0], [14.89, 1.06, 3.35, 3.23, 2.99, 0.0], [23.89, 1.53, 2.14, 4.32, 2.22, 0.0], [35.89, 2.03, 1.37, 5.17, 1.13, 0.44], [50.89, 2.54, 0.98, 5.66, 0.64, 0.51], [67.39, 3.03, 0.79, 5.63, 0.31, 0.54]], "hardest_pull_eV_per_Å": 3.98, "at_a_rise_of_Å": 0.45, "as_F_comes_clear": {"angle_from_the_normal_deg": 16, "kinetic_energy_of_its_sideways_motion_eV": 0.07, "kinetic_energy_of_the_slab_eV": 0.37, "largest_move_of_an_atom_of_the_slab_Å": 0.47}}, "least_energy_of_a_particle_that_could_give_the_kick": {"about": "By the kinematics of one elastic head-on collision, from the r²SCAN threshold. They hold only for one direct hit from behind the atom, as by an electron that has crossed a thin foil, and aren't thresholds for a plasma's ions.", "an_ion_eV": {"He": 11.6, "Ne": 6.69, "Ar": 7.65, "Kr": 11.1, "Xe": 15.1}, "an_electron_keV": 54.9}, "tests_of_the_method": {"The frozen removal energy in r²SCAN on a Γ-centred 3×3 mesh": {"eV": 5.84, "difference_eV": 0.0, "difference_%": 0.0}}, "structure": {"about": "In Å, with atoms counted from 0.", "cell": [[11.067, 0.0, 0.0], [0.0, 11.067, 0.0], [0.0, 0.0, 24.6]], "symbols": ["Si", "Si", "Ge", "Si", "Ge", "Si", "Ge", "Ge", "Ge", "Si", "Ge", "Si", "Si", "Si", "Ge", "Ge", "H", "H", "H", "H", "H", "H", "H", "H", "H", "H", "H", "H", "H", "H", "H", "H", "Si", "Ge", "Ge", "Si", "Ge", "Si", "Si", "Ge", "Si", "Ge", "Si", "Ge", "Si", "Ge", "Ge", "Si", "Ge", "Si", "Si", "Ge", "Si", "Ge", "Ge", "Si", "Ge", "Si", "Si", "Ge", "Ge", "Ge", "Si", "Si", "Si", "Ge", "Si", "Ge", "Si", "Ge", "Si", "Ge", "H", "H", "H", "F", "F", "F", "F", "H"], "positions": [[8.3, 5.533, 2.959], [0.0, 8.3, 2.959], [8.3, 0.0, 2.959], [0.0, 2.767, 2.959], [2.767, 5.533, 2.959], [5.533, 8.3, 2.959], [2.767, 0.0, 2.959], [5.533, 2.767, 2.959], [9.683, 4.15, 4.343], [1.383, 6.917, 4.343], [9.683, 9.683, 4.343], [1.383, 1.383, 4.343], [4.15, 4.15, 4.343], [6.917, 6.917, 4.343], [4.15, 9.683, 4.343], [6.917, 1.383, 4.343], [7.483, 4.721, 2.046], [9.133, 6.326, 2.044], [0.831, 9.102, 2.049], [10.237, 7.505, 2.044], [7.467, 10.225, 2.018], [9.121, 0.841, 2.006], [10.257, 1.954, 2.036], [0.807, 3.582, 2.037], [3.584, 6.371, 2.0], [1.93, 4.685, 2.029], [6.342, 9.119, 2.042], [4.724, 7.488, 2.036], [1.928, 10.234, 2.017], [3.598, 0.842, 2.015], [6.372, 3.599, 2.017], [4.704, 1.916, 2.021], [0.053, 5.515, 5.701], [2.755, 8.277, 5.744], [11.069, 0.042, 5.765], [2.719, 2.811, 5.669], [5.538, 5.529, 5.723], [8.257, 8.3, 5.684], [5.546, 11.05, 5.718], [8.336, 2.739, 5.789], [1.363, 4.126, 7.128], [4.165, 6.914, 7.22], [1.404, 9.702, 7.068], [4.11, 1.391, 6.991], [6.94, 4.16, 7.07], [9.664, 6.902, 6.991], [6.906, 9.665, 7.167], [9.719, 1.397, 7.229], [2.727, 5.486, 8.61], [5.537, 8.303, 8.638], [2.77, 11.058, 8.373], [5.536, 2.775, 8.387], [8.279, 5.544, 8.372], [11.055, 8.325, 8.382], [8.341, 11.06, 8.635], [0.038, 2.763, 8.571], [4.21, 4.082, 9.97], [6.985, 6.851, 9.849], [4.088, 9.761, 9.841], [6.842, 1.43, 9.957], [9.639, 4.224, 9.863], [1.307, 6.983, 9.946], [9.766, 9.614, 9.929], [1.454, 1.301, 9.823], [6.074, 5.077, 11.111], [8.786, 7.79, 11.143], [4.983, 0.454, 11.105], [7.787, 3.318, 11.187], [10.521, 6.057, 11.13], [2.279, 8.876, 11.145], [0.519, 10.591, 11.055], [3.244, 2.18, 11.168], [8.188, 2.986, 12.637], [2.826, 2.514, 12.612], [8.37, 8.149, 12.58], [5.729, 5.539, 12.624], [0.17, 11.065, 12.562], [10.868, 5.638, 12.653], [5.337, -0.009, 12.615], [2.667, 8.54, 12.598]], "held_atoms": [0, 1, 2, 3, 4, 5, 6, 7, 8, 9, 10, 11, 12, 13, 14, 15, 16, 17, 18, 19, 20, 21, 22, 23, 24, 25, 26, 27, 28, 29, 30, 31], "kicked_atoms": [77], "direction_of_the_kick": [0, 0, 1], "moves_of_over_0.2_Å_by_the_end_of_the_trial_at_6.813_eV": {"Si 68": [0.04, -0.03, 0.47], "H 74": [-0.14, 0.16, -0.01], "F 77": [-0.29, 0.37, 3.07]}}, "run_times": ["r²SCAN relaxation in VASP (80 atoms): 419 s on 32 vCPUs (Intel Xeon).", "single point in VASP (r²SCAN), 7 runs (79 to 80 atoms): 68 to 500 s each on 32 vCPUs (AMD EPYC).", "single points of a free atom or molecule in VASP, in several spin states (r²SCAN) (1 atoms): 45 s on 16 vCPUs (AMD EPYC).", "a leg of a r²SCAN trajectory in VASP, 6 runs (80 atoms): 1,762 to 4,701 s each on 32 vCPUs (AMD EPYC, Intel Xeon).", "single points in VASP (r²SCAN, r²SCAN+rVV10, PBEsol, RPBE), 2 runs (79 to 80 atoms): 138 to 356 s each on 32 vCPUs (AMD EPYC).", "single points of a free atom or molecule in VASP, in several spin states (r²SCAN, r²SCAN+rVV10, PBEsol, RPBE) (1 atoms): 59 s on 16 vCPUs (AMD EPYC).", "r²SCAN single point in VASP, with Bader's charges by critic2 (80 atoms): 82 s on 32 vCPUs (Intel Xeon).", "single points in VASP (r²SCAN, HSE06), 2 runs (79 to 80 atoms): 766 to 1,459 s each on 32 vCPUs (AMD EPYC, Intel Xeon).", "single points of a free atom or molecule in VASP, in several spin states (r²SCAN, HSE06) (1 atoms): 47 s on 16 vCPUs (AMD EPYC)."]}